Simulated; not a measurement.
{"series": "On surfaces of HfO₂ that end in a halide, Zn(CH₃)₂ hands one CH₃ to a metal atom, and leaves with one of the surface's halogen atoms", "what_changes": "the face or the site", "about": "These values are gathered from the members' own records, and the series may have further members that aren't given here. A pair of members is compared in the methods that have both. The methods disagree on it if two put it in opposite orders, each by more than any stated margin, and it's otherwise too close to tell if one is within that margin. Signs are counted likewise. A percentage is null where the mean size is within the margin. Agreement between methods doesn't show that they're right.", "quantities": [{"quantity": "the barrier from the lowest earlier minimum on the surface to the saddle, in eV", "methods_and_checks": ["A model of a step in thermal atomic layer etching. Materials and reagents are varied systematically, so this pair needn't be a known or workable etch. A star marks what is bound to the surface. Each gas is the one written molecule, though some would condense or form dimers, as those of Al and Ga do strongly. Plane-wave PAW DFT on slabs in the DFT code, with no zero-point terms. A learned potential proposed the structures, r²SCAN+rVV10 converged them, and any other method is a single point on those. This sort missed our check against the temperatures at which chlorosilanes begin to exchange Cl for F on fluoride powders, which tests only an order. Over 14 cases, the path's highest point over the free reagent in r²SCAN+rVV10 put 16 of 22 like pairs (73%) in the measured order, where the mark was 75% and chance gives 50%. No other reagent or sort of surface was tested. Si(CH₃)₄, which doesn't react, lay above SiCl₄ on 5 of the 5 fluorides that have both values, where the mark was 5 of 6. No single step's measured barrier was found. RPBE has no dispersion term, so can put a state that dispersion binds, as it does a large adsorbed molecule, far too high. The methods' agreement is therefore also counted without it. A search with twice the effort and another seed led DFT to a highest saddle or a product over 0.1 eV lower in 8 of 28 repeated cases (by up to 1.19 eV), and to another sort of outcome in 3. On bare oxides alone, it found a lower one in 4 of 7. "], "members": [{"member": "amorphous HfO₂ with 6.7 F per nm²", "note": "F* + Zn(CH₃)₂ → CH₃* + ZnF(CH₃). Zn goes to a terminal F of the same Hf atom. In r²SCAN+rVV10 this path's own products lie 1.2 eV above the saddle. No path was converged up to one of its minima, so a higher saddle may lie there. The whole face can rebuild to a lower form. Its starting surface lies 0.2 eV above its lowest form. Its own record lists a doubt. It counts from the gas bound at another site. Its saddle is very loose, or another motion's.", "r²SCAN+rVV10": 1.0, "HSE06-D3(BJ)": 0.97, "rev-vdW-DF2": 0.89, "RPBE": 0.32, "ωB97M-V": 0.97}, {"member": "chlorinated monoclinic HfO₂(-111), with 9.2 Cl per nm²", "note": "Cl* + Zn(CH₃)₂ → CH₃* + ZnCl(CH₃). Zn goes to a terminal Cl that isn't bonded to that Hf atom. In r²SCAN+rVV10 this path's own products lie 0.9 eV above the saddle. It's on the prepared surface, which can rebuild to a lower form. Its own record lists a doubt.", "r²SCAN+rVV10": 0.92, "HSE06-D3(BJ)": 0.91, "rev-vdW-DF2": 1.03, "RPBE": 1.46, "ωB97M-V": 0.98}, {"member": "fluorinated monoclinic HfO₂(-111), with 18.3 F per nm²", "note": "F* + Zn(CH₃)₂ → CH₃* + ZnF(CH₃). Zn goes to a terminal F of the same Hf atom. In r²SCAN+rVV10 this path's own products lie 0.9 eV above the saddle. It's on the prepared surface, which can rebuild to a lower form. Its own record lists a doubt.", "r²SCAN+rVV10": 0.74, "HSE06-D3(BJ)": 0.77, "rev-vdW-DF2": 0.87, "RPBE": 1.08, "ωB97M-V": 0.78}], "agreement": {"margin": 0.03, "all methods but RPBE": {"on_each_member's_sign": {"agree": 3, "disagree": 0}, "on_each_pair's_order": {"agree": 1, "disagree": 1, "too_close_to_tell": 1}}, "all methods": {"on_each_member's_sign": {"agree": 3, "disagree": 0}, "on_each_pair's_order": {"agree": 1, "disagree": 2}}, "HSE06-D3(BJ) against r²SCAN+rVV10": {"on_each_member's_sign": {"agree": 3, "disagree": 0}, "on_each_pair's_order": {"agree": 3, "disagree": 0}, "mean_difference": -0.00333, "mean_absolute_difference_as_percent_of_the_mean_size": 2.6, "mean_absolute_difference_in_changes_between_members_as_percent_of_their_mean_size": 23.1}, "rev-vdW-DF2 against r²SCAN+rVV10": {"on_each_member's_sign": {"agree": 3, "disagree": 0}, "on_each_pair's_order": {"agree": 1, "disagree": 1, "too_close_to_tell": 1}, "mean_difference": 0.0433, "mean_absolute_difference_as_percent_of_the_mean_size": 13.2, "mean_absolute_difference_in_changes_between_members_as_percent_of_their_mean_size": 92.3}, "ωB97M-V against r²SCAN+rVV10": {"on_each_member's_sign": {"agree": 3, "disagree": 0}, "on_each_pair's_order": {"agree": 2, "disagree": 0, "too_close_to_tell": 1}, "mean_difference": 0.0233, "mean_absolute_difference_as_percent_of_the_mean_size": 4.9, "mean_absolute_difference_in_changes_between_members_as_percent_of_their_mean_size": 34.6}, "RPBE against r²SCAN+rVV10": {"on_each_member's_sign": {"agree": 3, "disagree": 0}, "on_each_pair's_order": {"agree": 1, "disagree": 2}, "mean_difference": 0.0667, "mean_absolute_difference_as_percent_of_the_mean_size": 58.6, "mean_absolute_difference_in_changes_between_members_as_percent_of_their_mean_size": 469.2}}}, {"quantity": "the largest rise on the whole way from the reactants to the products, any desorption included, in eV", "methods_and_checks": ["A model of a step in thermal atomic layer etching. Materials and reagents are varied systematically, so this pair needn't be a known or workable etch. A star marks what is bound to the surface. Each gas is the one written molecule, though some would condense or form dimers, as those of Al and Ga do strongly. Plane-wave PAW DFT on slabs in the DFT code, with no zero-point terms. A learned potential proposed the structures, r²SCAN+rVV10 converged them, and any other method is a single point on those. This sort missed our check against the temperatures at which chlorosilanes begin to exchange Cl for F on fluoride powders, which tests only an order. Over 14 cases, the path's highest point over the free reagent in r²SCAN+rVV10 put 16 of 22 like pairs (73%) in the measured order, where the mark was 75% and chance gives 50%. No other reagent or sort of surface was tested. Si(CH₃)₄, which doesn't react, lay above SiCl₄ on 5 of the 5 fluorides that have both values, where the mark was 5 of 6. No single step's measured barrier was found. RPBE has no dispersion term, so can put a state that dispersion binds, as it does a large adsorbed molecule, far too high. The methods' agreement is therefore also counted without it. A search with twice the effort and another seed led DFT to a highest saddle or a product over 0.1 eV lower in 8 of 28 repeated cases (by up to 1.19 eV), and to another sort of outcome in 3. On bare oxides alone, it found a lower one in 4 of 7. "], "members": [{"member": "amorphous HfO₂ with 6.7 F per nm²", "note": "F* + Zn(CH₃)₂ → CH₃* + ZnF(CH₃). Zn goes to a terminal F of the same Hf atom. In r²SCAN+rVV10 this path's own products lie 1.2 eV above the saddle. No path was converged up to one of its minima, so a higher saddle may lie there. The whole face can rebuild to a lower form. Its starting surface lies 0.2 eV above its lowest form. Its own record lists a doubt. It counts from the gas bound at another site.", "r²SCAN+rVV10": 2.21, "HSE06-D3(BJ)": 2.17, "rev-vdW-DF2": 1.78, "RPBE": 1.21, "ωB97M-V": 2.12}, {"member": "chlorinated monoclinic HfO₂(-111), with 9.2 Cl per nm²", "note": "Cl* + Zn(CH₃)₂ → CH₃* + ZnCl(CH₃). Zn goes to a terminal Cl that isn't bonded to that Hf atom. In r²SCAN+rVV10 this path's own products lie 0.9 eV above the saddle. It's on the prepared surface, which can rebuild to a lower form. Its path ends far above the lowest product."}, {"member": "fluorinated monoclinic HfO₂(-111), with 18.3 F per nm²", "note": "F* + Zn(CH₃)₂ → CH₃* + ZnF(CH₃). Zn goes to a terminal F of the same Hf atom. In r²SCAN+rVV10 this path's own products lie 0.9 eV above the saddle. It's on the prepared surface, which can rebuild to a lower form. In r²SCAN+rVV10 it is the leaving molecule's desorption (with any later settling of the surface), after the exchange, from the most strongly bound state that a separate search found, into which no path was calculated. Along the path alone it's 1.68 eV. Its own record lists a doubt.", "r²SCAN+rVV10": 2.03, "HSE06-D3(BJ)": 2.22, "rev-vdW-DF2": 1.9, "RPBE": 2.2, "ωB97M-V": 1.94}], "agreement": {"margin": 0.03, "all methods but RPBE": {"on_each_member's_sign": {"agree": 2, "disagree": 0}, "on_each_pair's_order": {"agree": 0, "disagree": 1}}, "all methods": {"on_each_member's_sign": {"agree": 2, "disagree": 0}, "on_each_pair's_order": {"agree": 0, "disagree": 1}}, "HSE06-D3(BJ) against r²SCAN+rVV10": {"on_each_member's_sign": {"agree": 2, "disagree": 0}, "on_each_pair's_order": {"agree": 0, "disagree": 1}, "mean_difference": 0.075, "mean_absolute_difference_as_percent_of_the_mean_size": 5.4, "mean_absolute_difference_in_changes_between_members_as_percent_of_their_mean_size": 127.8}, "rev-vdW-DF2 against r²SCAN+rVV10": {"on_each_member's_sign": {"agree": 2, "disagree": 0}, "on_each_pair's_order": {"agree": 0, "disagree": 1}, "mean_difference": -0.28, "mean_absolute_difference_as_percent_of_the_mean_size": 13.2, "mean_absolute_difference_in_changes_between_members_as_percent_of_their_mean_size": 166.7}, "ωB97M-V against r²SCAN+rVV10": {"on_each_member's_sign": {"agree": 2, "disagree": 0}, "on_each_pair's_order": {"agree": 1, "disagree": 0}, "mean_difference": -0.09, "mean_absolute_difference_as_percent_of_the_mean_size": 4.2, "mean_absolute_difference_in_changes_between_members_as_percent_of_their_mean_size": 0.0}, "RPBE against r²SCAN+rVV10": {"on_each_member's_sign": {"agree": 2, "disagree": 0}, "on_each_pair's_order": {"agree": 0, "disagree": 1}, "mean_difference": -0.415, "mean_absolute_difference_as_percent_of_the_mean_size": 27.6, "mean_absolute_difference_in_changes_between_members_as_percent_of_their_mean_size": 650.0}}}, {"quantity": "the saddle's energy from the gas, in eV", "methods_and_checks": ["A model of a step in thermal atomic layer etching. Materials and reagents are varied systematically, so this pair needn't be a known or workable etch. A star marks what is bound to the surface. Each gas is the one written molecule, though some would condense or form dimers, as those of Al and Ga do strongly. Plane-wave PAW DFT on slabs in the DFT code, with no zero-point terms. A learned potential proposed the structures, r²SCAN+rVV10 converged them, and any other method is a single point on those. This sort missed our check against the temperatures at which chlorosilanes begin to exchange Cl for F on fluoride powders, which tests only an order. Over 14 cases, the path's highest point over the free reagent in r²SCAN+rVV10 put 16 of 22 like pairs (73%) in the measured order, where the mark was 75% and chance gives 50%. No other reagent or sort of surface was tested. Si(CH₃)₄, which doesn't react, lay above SiCl₄ on 5 of the 5 fluorides that have both values, where the mark was 5 of 6. No single step's measured barrier was found. RPBE has no dispersion term, so can put a state that dispersion binds, as it does a large adsorbed molecule, far too high. The methods' agreement is therefore also counted without it. A search with twice the effort and another seed led DFT to a highest saddle or a product over 0.1 eV lower in 8 of 28 repeated cases (by up to 1.19 eV), and to another sort of outcome in 3. On bare oxides alone, it found a lower one in 4 of 7. "], "members": [{"member": "amorphous HfO₂ with 6.7 F per nm²", "note": "F* + Zn(CH₃)₂ → CH₃* + ZnF(CH₃). Zn goes to a terminal F of the same Hf atom. In r²SCAN+rVV10 this path's own products lie 1.2 eV above the saddle. No path was converged up to one of its minima, so a higher saddle may lie there. The whole face can rebuild to a lower form. Its starting surface lies 0.2 eV above its lowest form. Its own record lists a doubt. Its saddle is very loose, or another motion's.", "r²SCAN+rVV10": -0.04, "HSE06-D3(BJ)": -0.07, "rev-vdW-DF2": 0.25, "RPBE": 0.72, "ωB97M-V": 0.02}, {"member": "chlorinated monoclinic HfO₂(-111), with 9.2 Cl per nm²", "note": "Cl* + Zn(CH₃)₂ → CH₃* + ZnCl(CH₃). Zn goes to a terminal Cl that isn't bonded to that Hf atom. In r²SCAN+rVV10 this path's own products lie 0.9 eV above the saddle. It's on the prepared surface, which can rebuild to a lower form. Its own record lists a doubt.", "r²SCAN+rVV10": 0.53, "HSE06-D3(BJ)": 0.43, "rev-vdW-DF2": 0.72, "RPBE": 1.69, "ωB97M-V": 0.56}, {"member": "fluorinated monoclinic HfO₂(-111), with 18.3 F per nm²", "note": "F* + Zn(CH₃)₂ → CH₃* + ZnF(CH₃). Zn goes to a terminal F of the same Hf atom. In r²SCAN+rVV10 this path's own products lie 0.9 eV above the saddle. It's on the prepared surface, which can rebuild to a lower form. Its own record lists a doubt.", "r²SCAN+rVV10": 0.28, "HSE06-D3(BJ)": 0.26, "rev-vdW-DF2": 0.57, "RPBE": 1.43, "ωB97M-V": 0.31}], "agreement": {"margin": 0.03, "all methods but RPBE": {"on_each_member's_sign": {"agree": 2, "disagree": 1}, "on_each_pair's_order": {"agree": 3, "disagree": 0}}, "all methods": {"on_each_member's_sign": {"agree": 2, "disagree": 1}, "on_each_pair's_order": {"agree": 3, "disagree": 0}}, "HSE06-D3(BJ) against r²SCAN+rVV10": {"on_each_member's_sign": {"agree": 3, "disagree": 0}, "on_each_pair's_order": {"agree": 3, "disagree": 0}, "mean_difference": -0.05, "mean_absolute_difference_as_percent_of_the_mean_size": 17.6, "mean_absolute_difference_in_changes_between_members_as_percent_of_their_mean_size": 14.0}, "rev-vdW-DF2 against r²SCAN+rVV10": {"on_each_member's_sign": {"agree": 2, "disagree": 1}, "on_each_pair's_order": {"agree": 3, "disagree": 0}, "mean_difference": 0.257, "mean_absolute_difference_as_percent_of_the_mean_size": 90.6, "mean_absolute_difference_in_changes_between_members_as_percent_of_their_mean_size": 17.5}, "ωB97M-V against r²SCAN+rVV10": {"on_each_member's_sign": {"agree": 2, "disagree": 0, "too_close_to_tell": 1}, "on_each_pair's_order": {"agree": 3, "disagree": 0}, "mean_difference": 0.04, "mean_absolute_difference_as_percent_of_the_mean_size": 14.1, "mean_absolute_difference_in_changes_between_members_as_percent_of_their_mean_size": 5.3}, "RPBE against r²SCAN+rVV10": {"on_each_member's_sign": {"agree": 2, "disagree": 1}, "on_each_pair's_order": {"agree": 3, "disagree": 0}, "mean_difference": 1.02, "mean_absolute_difference_as_percent_of_the_mean_size": 361.2, "mean_absolute_difference_in_changes_between_members_as_percent_of_their_mean_size": 70.2}}}, {"quantity": "the adsorption energy, in eV", "methods_and_checks": ["A model of a step in thermal atomic layer etching. Materials and reagents are varied systematically, so this pair needn't be a known or workable etch. A star marks what is bound to the surface. Each gas is the one written molecule, though some would condense or form dimers, as those of Al and Ga do strongly. Plane-wave PAW DFT on slabs in the DFT code, with no zero-point terms. A learned potential proposed the structures, r²SCAN+rVV10 converged them, and any other method is a single point on those. This sort missed our check against the temperatures at which chlorosilanes begin to exchange Cl for F on fluoride powders, which tests only an order. Over 14 cases, the path's highest point over the free reagent in r²SCAN+rVV10 put 16 of 22 like pairs (73%) in the measured order, where the mark was 75% and chance gives 50%. No other reagent or sort of surface was tested. Si(CH₃)₄, which doesn't react, lay above SiCl₄ on 5 of the 5 fluorides that have both values, where the mark was 5 of 6. No single step's measured barrier was found. RPBE has no dispersion term, so can put a state that dispersion binds, as it does a large adsorbed molecule, far too high. The methods' agreement is therefore also counted without it. A search with twice the effort and another seed led DFT to a highest saddle or a product over 0.1 eV lower in 8 of 28 repeated cases (by up to 1.19 eV), and to another sort of outcome in 3. On bare oxides alone, it found a lower one in 4 of 7. "], "members": [{"member": "amorphous HfO₂ with 6.7 F per nm²", "note": "F* + Zn(CH₃)₂ → CH₃* + ZnF(CH₃). The whole face can rebuild to a lower form. Its starting surface lies 0.2 eV above its lowest form. Its own record lists a doubt.", "r²SCAN+rVV10": -1.04, "HSE06-D3(BJ)": -1.04, "rev-vdW-DF2": -0.64, "RPBE": 0.4, "ωB97M-V": -0.96}, {"member": "chlorinated monoclinic HfO₂(-111), with 9.2 Cl per nm²", "note": "Cl* + Zn(CH₃)₂ → CH₃* + ZnCl(CH₃). It's on the prepared surface, which can rebuild to a lower form. Its own record lists a doubt.", "r²SCAN+rVV10": -0.39, "HSE06-D3(BJ)": -0.48, "rev-vdW-DF2": -0.31, "RPBE": 0.22, "ωB97M-V": -0.42}, {"member": "fluorinated monoclinic HfO₂(-111), with 18.3 F per nm²", "note": "F* + Zn(CH₃)₂ → CH₃* + ZnF(CH₃). It's on the prepared surface, which can rebuild to a lower form. Its own record lists a doubt.", "r²SCAN+rVV10": -0.46, "HSE06-D3(BJ)": -0.51, "rev-vdW-DF2": -0.31, "RPBE": 0.35, "ωB97M-V": -0.46}], "agreement": {"margin": 0.03, "all methods but RPBE": {"on_each_member's_sign": {"agree": 3, "disagree": 0}, "on_each_pair's_order": {"agree": 2, "disagree": 0, "too_close_to_tell": 1}}, "all methods": {"on_each_member's_sign": {"agree": 0, "disagree": 3}, "on_each_pair's_order": {"agree": 0, "disagree": 3}}, "HSE06-D3(BJ) against r²SCAN+rVV10": {"on_each_member's_sign": {"agree": 3, "disagree": 0}, "on_each_pair's_order": {"agree": 2, "disagree": 0, "too_close_to_tell": 1}, "mean_difference": -0.0467, "mean_absolute_difference_as_percent_of_the_mean_size": 7.4, "mean_absolute_difference_in_changes_between_members_as_percent_of_their_mean_size": 13.8}, "rev-vdW-DF2 against r²SCAN+rVV10": {"on_each_member's_sign": {"agree": 3, "disagree": 0}, "on_each_pair's_order": {"agree": 2, "disagree": 0, "too_close_to_tell": 1}, "mean_difference": 0.21, "mean_absolute_difference_as_percent_of_the_mean_size": 33.3, "mean_absolute_difference_in_changes_between_members_as_percent_of_their_mean_size": 49.2}, "ωB97M-V against r²SCAN+rVV10": {"on_each_member's_sign": {"agree": 3, "disagree": 0}, "on_each_pair's_order": {"agree": 3, "disagree": 0}, "mean_difference": 0.0167, "mean_absolute_difference_as_percent_of_the_mean_size": 5.8, "mean_absolute_difference_in_changes_between_members_as_percent_of_their_mean_size": 16.9}, "RPBE against r²SCAN+rVV10": {"on_each_member's_sign": {"agree": 0, "disagree": 3}, "on_each_pair's_order": {"agree": 0, "disagree": 3}, "mean_difference": 0.953, "mean_absolute_difference_as_percent_of_the_mean_size": 151.3, "mean_absolute_difference_in_changes_between_members_as_percent_of_their_mean_size": 127.7}}}, {"quantity": "the reaction energy, in eV", "methods_and_checks": ["A model of a step in thermal atomic layer etching. Materials and reagents are varied systematically, so this pair needn't be a known or workable etch. A star marks what is bound to the surface. Each gas is the one written molecule, though some would condense or form dimers, as those of Al and Ga do strongly. Plane-wave PAW DFT on slabs in the DFT code, with no zero-point terms. A learned potential proposed the structures, r²SCAN+rVV10 converged them, and any other method is a single point on those. This sort missed our check against the temperatures at which chlorosilanes begin to exchange Cl for F on fluoride powders, which tests only an order. Over 14 cases, the path's highest point over the free reagent in r²SCAN+rVV10 put 16 of 22 like pairs (73%) in the measured order, where the mark was 75% and chance gives 50%. No other reagent or sort of surface was tested. Si(CH₃)₄, which doesn't react, lay above SiCl₄ on 5 of the 5 fluorides that have both values, where the mark was 5 of 6. No single step's measured barrier was found. RPBE has no dispersion term, so can put a state that dispersion binds, as it does a large adsorbed molecule, far too high. The methods' agreement is therefore also counted without it. A search with twice the effort and another seed led DFT to a highest saddle or a product over 0.1 eV lower in 8 of 28 repeated cases (by up to 1.19 eV), and to another sort of outcome in 3. On bare oxides alone, it found a lower one in 4 of 7. "], "members": [{"member": "amorphous HfO₂ with 6.7 F per nm²", "note": "F* + Zn(CH₃)₂ → CH₃* + ZnF(CH₃). The whole face can rebuild to a lower form. The surfaces before and after are each in the lowest form that was found with the ligand on that atom, and not the path's own. Any moves count from a rebuilt surface, 0.21 eV below the prepared one in r²SCAN+rVV10, in which the Hf atom has 5 F and 1 O as neighbours. An O and an F beside that atom have traded sites. Its own record lists a doubt.", "r²SCAN+rVV10": 1.21, "rev-vdW-DF2": 1.19, "RPBE": 1.24, "HSE06-D3(BJ)": 1.17, "ωB97M-V": 1.19}, {"member": "chlorinated monoclinic HfO₂(-111), with 9.2 Cl per nm²", "note": "No reliable value was found."}, {"member": "fluorinated monoclinic HfO₂(-111), with 18.3 F per nm²", "note": "F* + Zn(CH₃)₂ → CH₃* + ZnF(CH₃). It's on the prepared surface, which can rebuild to a lower form. Its own record lists a doubt.", "r²SCAN+rVV10": 1.23, "HSE06-D3(BJ)": 1.13, "rev-vdW-DF2": 1.19, "RPBE": 1.33, "ωB97M-V": 1.18}], "agreement": {"margin": 0.03, "all methods but RPBE": {"on_each_member's_sign": {"agree": 2, "disagree": 0}, "on_each_pair's_order": {"agree": 0, "disagree": 0, "too_close_to_tell": 1}}, "all methods": {"on_each_member's_sign": {"agree": 2, "disagree": 0}, "on_each_pair's_order": {"agree": 0, "disagree": 1}}, "rev-vdW-DF2 against r²SCAN+rVV10": {"on_each_member's_sign": {"agree": 2, "disagree": 0}, "on_each_pair's_order": {"agree": 0, "disagree": 0, "too_close_to_tell": 1}, "mean_difference": -0.03, "mean_absolute_difference_as_percent_of_the_mean_size": 2.5, "mean_absolute_difference_in_changes_between_members_as_percent_of_their_mean_size": null}, "HSE06-D3(BJ) against r²SCAN+rVV10": {"on_each_member's_sign": {"agree": 2, "disagree": 0}, "on_each_pair's_order": {"agree": 0, "disagree": 0, "too_close_to_tell": 1}, "mean_difference": -0.07, "mean_absolute_difference_as_percent_of_the_mean_size": 5.7, "mean_absolute_difference_in_changes_between_members_as_percent_of_their_mean_size": null}, "ωB97M-V against r²SCAN+rVV10": {"on_each_member's_sign": {"agree": 2, "disagree": 0}, "on_each_pair's_order": {"agree": 0, "disagree": 0, "too_close_to_tell": 1}, "mean_difference": -0.035, "mean_absolute_difference_as_percent_of_the_mean_size": 2.9, "mean_absolute_difference_in_changes_between_members_as_percent_of_their_mean_size": null}, "RPBE against r²SCAN+rVV10": {"on_each_member's_sign": {"agree": 2, "disagree": 0}, "on_each_pair's_order": {"agree": 0, "disagree": 0, "too_close_to_tell": 1}, "mean_difference": 0.065, "mean_absolute_difference_as_percent_of_the_mean_size": 5.3, "mean_absolute_difference_in_changes_between_members_as_percent_of_their_mean_size": null}}}]}